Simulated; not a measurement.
{"formula": "LuAsSe", "space_group": "Pnma", "property": "plasma frequency and Fermi velocity", "method": {"name": "r²SCAN", "program": "The DFT code and BoltzTraP2 26.3.1", "known_error": "In our tests on 28 metals, its plasma frequencies missed the measured ones by 13% in the median and were mostly too high, most of all in the magnets Fe and FeSn, at 1.7 and 2.6 times the measured."}, "caution": "Some of these results are doubtful; see the notes after them.", "values": {"plasma_frequency_eV": null, "rms_fermi_velocity_1e5_m_per_s": null, "resistivity_times_mean_free_path_1e-16_ohm_m2": null}, "structure": {"cell": {"a": 17.185, "b": 3.837, "c": 3.863}, "sites": [["Lu", "4c", 0.1394, 0.25, 0.2355], ["As", "4c", 0.0014, 0.25, 0.719], ["Se", "4c", 0.312, 0.25, 0.2379]], "relaxed_in": "r²SCAN", "starting_structure": "a calculated one from the Materials Project"}, "ground_state": {"method": "r²SCAN", "program": "dft", "energy_above_hull_meV_per_atom": 10, "magnetic_order": "none"}, "notes_on_the_results": {"notes": ["The sums over the Fermi surface are at 300 K, without spin–orbit coupling. The plasma frequency is Drude's, unscreened. All electrons are taken to have one mean free path λ, which isn't calculated. Correlations that make electrons heavier are left out. The figures below failed a check, so they are only a guide, and aren't given as values.", "The plasma frequency is 0.84 eV along b, 0.53 along c and 0.15 along a, with a root mean square of 0.58. The root-mean-square velocity is 5.05 × 10⁵ m/s. On their own k-mesh, these sums have 0.011 states per eV and atom at the Fermi level.", "The resistivity times λ is 452 × 10⁻¹⁶ Ω m² along b, 904 along c and 8900 along a, with a harmonic mean of 874. A product of over 999 isn't given as a value, since it is only rough, and the k-mesh's noise can make it far too low.", "With under 0.02 states per eV and atom at the Fermi level the sums are unsure, since the k-meshes may miss or misjudge such small pockets of carriers. The valence and conduction bands overlap by next to nothing, if at all, so the number of carriers depends strongly on the temperature.", "These figures aren't quite converged: between the two densest k-meshes that were used, the lowest, the middle and the highest plasma frequency differ by 0.00, 0.02 and 0.03 eV, and their root mean square by 4%.", "A plasma frequency under 0.2 eV may be mostly the k-mesh's noise.", "These figures fail our check of the slopes at some points, where the interpolated ones are about 7% too shallow.", "The remaining notes are on the crystal's structure and ground state.", "The ground state's bands, in r²SCAN, touch or overlap only slightly, and that functional can close a real gap."]}, "run_times": {"this_property": ["r²SCAN single point with band energies, 42 runs (12 atoms, 80 k-points): from 11 s (bands at 70 k-points) to 48 s (bands at 787 k-points) on 16 vCPUs (AMD EPYC), summing to 24 min.", "BoltzTraP2, band interpolation and Boltzmann transport, 5 runs (12 atoms): from 4 s (7 bands, 70 irreducible k-points) to 33 s (7 bands, 2,592 irreducible k-points) on 4 vCPUs (AMD EPYC), summing to 55 s.", "BoltzTraP2, band interpolation and Boltzmann transport, 2 runs (12 atoms, 7 bands): 4.7 min (6,900 irreducible k-points) and 18 min (14,176 irreducible k-points) on 32 vCPUs.", "Together these used 19 vCPU-hours."]}}